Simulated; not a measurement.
{"formula": "Ti3IrPd2", "space_group": "P4/mmm", "property": "electric field gradients and quadrupole couplings", "method": {"name": "r²SCAN", "program": "our DFT code", "known_error": "These runs use our DFT code's usual PAW data, as the ground state did."}, "notes": ["The gradients are for atoms at rest. Vzz is the tensor's principal value of largest size. A coupling is the size of eQVzz/h, for the isotope's tabulated quadrupole moment Q (Stone, IAEA, INDC(NDS)-0833, 2021). A site's number counts its element's sites in the structure's order.", "Spin–orbit coupling is left out, which can move the gradients at and beside Ir. In our tests it moved some heavy elements' by next to nothing, and Bi's in Bi₂Se₃ by over half.", "The gradients are those of the magnetic state, whose order, uneven filling of the orbitals or slight distortion can give a site a gradient or an asymmetry that the structure's symmetry forbids. Where it makes a site's atoms differ, the largest is given. An NQR line leaves out the hyperfine field of that order, which would split it.", "The remaining notes are on the crystal's structure and ground state.", "r²SCAN can give a metal moments that are too large, or that the real one lacks, and can choose the wrong order."], "caution": "Some of these results are doubtful; see the notes after them.", "structure": {"cell": {"a": 2.868, "c": 11.171}, "sites": [["Ti", "1a", 0, 0, 0], ["Ti", "2g", 0, 0, 0.3423], ["Ir", "1d", 0.5, 0.5, 0.5], ["Pd", "2h", 0.5, 0.5, 0.1697]], "relaxed_in": "r²SCAN", "starting_structure": "a calculated one from the Alexandria database"}, "values": {"sites": {"Ti1": {"Vzz_1e21_V_per_m2": 0.6, "asymmetry": 0.0, "isotope": "49Ti", "quadrupole_coupling_size_MHz": 3.57, "highest_NQR_line_MHz": 0.764}, "Ti2": {"Vzz_1e21_V_per_m2": 0.22, "asymmetry": 0.0, "isotope": "49Ti", "quadrupole_coupling_size_MHz": 1.29, "highest_NQR_line_MHz": 0.277}, "Ir": {"Vzz_1e21_V_per_m2": 7.23, "asymmetry": 0.0, "Vzz_axis": "along c", "isotope": "191Ir", "quadrupole_coupling_size_MHz": 143, "highest_NQR_line_MHz": 71.3}, "Pd": {"Vzz_1e21_V_per_m2": 0.19, "asymmetry": 0.0, "isotope": "105Pd", "quadrupole_coupling_size_MHz": 2.96, "highest_NQR_line_MHz": 0.887}}}, "ground_state": {"method": "r²SCAN", "program": "our DFT code", "energy_above_hull_meV_per_atom": 38, "magnetic_order": "antiferromagnetic", "kind_of_order_is_decided_in_this_method": false}, "repeats": [{"of": "a calculation of field gradients", "report": ["Electric field gradients at Ir, by VASP in r²SCAN, for the crystal at rest. Vzz is the tensor's principal value of largest size, in 10²¹ V/m², and η its asymmetry. C_Q is the size of eQVzz/h, for ¹⁹¹Ir, which has spin 3/2 and Q = +816 mb. Every atom is held where it was in our DFT code's calculation of the field gradients.", "Ir: Vzz = +9.78 along c and η = 0, so ¹⁹¹Ir has C_Q = 193 MHz and its NQR line at 96.5 MHz.", "Vzz at other sites: Ti1 +0.57, Ti2 +0.21, Pd −0.18.", "Spin–orbit coupling is left out, which can move the gradients at and beside Ir.", "The number of sites follows from the structure, which the repeat holds, so it isn't checked.", "In our repeats of about 150 crystals, VASP's gradients of over 10²¹ V/m² at Os to Hg differed in size from those of our DFT code by a median 19%, and were the larger four times in five."]}], "notes_on_the_results": {"notes": ["By Löwdin's projections in our DFT code, Ir's d orbitals hold 7.97 electrons, and dxy + dx²−y² − (dxz + dyz)/2 − dz² is −0.03, with z along the axis of Vzz. These counts move charge from anions to cations, so they compare only between sites with like neighbours, and to about 0.03 electron. A positive imbalance makes Vzz more positive, but uneven p orbitals, which aren't counted, often outweigh it.", "The gradient at Pd is what is left of large parts that cancel. In our repeats of gradients over 0.3 × 10²¹ V/m² that passed our other checks, our DFT code's and VASP's sizes differed by over a quarter at 3 of 36 sites of Pd.", "The gradient at Ir is less sure than the known error says.", "At Ti1, Ti2 and Pd, a coarser mesh of k-points may change the gradient by up to a quarter, or by 0.04 × 10²¹ V/m² where it is small.", "The remaining notes are on the crystal's structure and ground state.", "The magnetic order is undecided, since the lowest states are too close to rank with confidence."]}, "run_times": {"this_property": ["Our DFT code, r²SCAN single point with electric field gradients (12 atoms, 968 k-points, spin-polarised): 2.9 min on 4 vCPUs (Intel Xeon).", "Our DFT code, r²SCAN single point with electric field gradients on a coarser k-mesh as a check (12 atoms, 576 k-points, spin-polarised): 3.4 min on 4 vCPUs (Intel Xeon).", "Our DFT code, r²SCAN single point (12 atoms, 576 k-points, spin-polarised): 31 s on 16 vCPUs (AMD EPYC).", "Together these used 34 vCPU-minutes."]}}